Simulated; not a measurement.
{"formula": "MoSi2", "space_group": "P6_222", "property": "a dopant's or impurity's charge states, levels and formation energy", "of": {"defect": "interstitial Mn"}, "series": ["Guests between the atoms in MoSi2 (P6_222)", "Mn between the atoms in different crystals"], "results": {"r²SCAN": {"method": {"name": "r²SCAN supercell at one k-point, searched from several starting structures in PBEsol, corrected for its size, and set against HSE06's band edges, with the energies of the states that are stable or nearly so from a larger supercell of 162 atoms at four k-points", "program": "VASP 6.6.1 for the supercells and the alignment of the band edges, and our DFT code for the host's permittivities, gap in HSE06 and competing phases, with our own scripts for the search, the relaxations and the size correction", "known_error": "As it's run here, against 10 measured levels of interstitials (all in Si or Ge), this method was 0.08 eV off on average, or 7% of the gap (18% at worst), where guessing mid-gap is 27% off. Any that it didn't find in the gap (2) count as at its edge. That passed our mark. For impurities of all sorts it missed our pass mark in Ge, since it lacked over a fifth of the levels and it often mistook the change from one guest to another: 29 levels were 24% of the gap off on average, and mostly too high. The tests of the method as it's run here weren't blind: the calculation, and our rules for which values count, were refined after results on those cases had been seen, though nothing was fitted to them. Formation energies were checked only for 8 interstitial 3d metals in Si, and were 0.43 eV (16%) from measured ones on average, and mostly too low.", "formation_energies": "They are VASP's, all lowered by 0.06 eV, which is our DFT code's difference from it on single points at a charge of −1, each with its own elements. That is because VASP's PAW files here are lighter."}, "values": {"host_band_gap_in_HSE06_eV": 0.54, "stable_charges": [0, -1, -2], "further_charges_may_be_stable": true, "transition_levels": [{"charges": "0/-1", "above_valence_band_eV": null, "below_conduction_band_eV": null}, {"charges": "-1/-2", "above_valence_band_eV": 0.36, "below_conduction_band_eV": 0.18}], "formation_energy_with_fermi_level_at_valence_band_top_eV": {"0": null, "-1": 5.28, "-2": 5.63, "-3": 6.2}, "formation_energy_with_fermi_level_in_mid_gap_eV": 5.01, "growth_for_these_energies": {"favours_the_defect": "most", "chemical_potentials_from_elements_at_0_K_eV": {"Mn": -0.47}, "in_equilibrium_with": ["solid Mo₅Si₃ from the Materials Project", "solid Mo₃Mn₈Si₈ from the Materials Project"]}, "unpaired_electrons": {"-1": 2, "-2": 1}, "capture_of_a_carrier": {"check_of_the_relaxation_energy": {"method": "r²SCAN in VASP, on its own structures, corrected for each cell's size", "in_the_first_supercell_at_one_k_point_eV": 0.09, "in_162_atoms_with_four_k_points_eV": 0.09}, "charge_before": -2, "captures": "hole", "zero_phonon_line_eV": 0.36, "relaxation_energy_eV": 0.09, "mean_phonon_energy_meV": null, "huang_rhys_factor": null, "classical_barrier_to_nonradiative_capture_eV": null, "emission_peak_if_radiative_eV": 0.27, "emission_width_at_300_K_eV": 0.16}}, "bader_charges": {"method": "Bader's partition of r²SCAN's density in our DFT code, on VASP's structures and spins, in units of e. They are usually much smaller than formal charges.", "doubt": "For this defect, or for many in silicon, our DFT code warned of the partition, or left some electrons in basins without a nucleus. So all these charges may be far off.", "by_the_cell's_charge": {"−1": {"guest": -1.51, "nearest_neighbours": [{"element": "Si", "count": 4, "mean_charge": 0.28, "in_the_perfect_crystal": -0.09}]}, "−2": {"guest": -1.68, "nearest_neighbours": [{"element": "Si", "count": 4, "mean_charge": 0.3, "in_the_perfect_crystal": -0.09}]}}}, "second_code": {"method": "Our DFT code repeated the stable states in r²SCAN as single points on VASP's structures and spins, with its own PAW files and its own energies of the elements. It then searched each for a lower electronic state, with the spin free and the atoms held. The structures, the band edges, any change in a larger supercell and any hydrogen-like estimate are taken from the first calculation, so those aren't checked.", "levels_above_valence_band": {"(−1/−2)": {"VASP_eV": 0.36, "dft_eV": 0.35, "difference_as_percent_of_the_gap": -1.3}}, "formation_energy_from_the_elements_in_mid_gap": {"VASP_eV": 4.6, "dft_eV": 4.54, "difference_as_percent": -1.4}, "search_by_charge": {"−1": "It found no state more than 0.05 eV lower.", "−2": "It found no state more than 0.05 eV lower."}}}, "HSE06": {"method": {"name": "HSE06 supercell at one k-point, with the atoms relaxed from where r²SCAN left them after a search in PBEsol, and also from where the other hybrid did, and corrected for its size, with r²SCAN's changes of energy in a larger supercell of 162 atoms at four k-points", "program": "Our DFT code, after the semilocal runs in VASP 6.6.1, with our own scripts for the search, the relaxations and the size correction", "known_error": "As it's run here, against 9 measured levels of interstitials (all in Si or Ge), this method was 0.13 eV off on average, or 12% of the gap (28% at worst), where guessing mid-gap is 26% off. Any that it didn't find in the gap (2) count as at its edge. That missed our pass mark, since it lacked over a fifth of the levels. It gave no value for 1 more. For impurities of all sorts it missed our pass mark in Ge, since it lacked over a fifth of the levels and it often mistook the change from one guest to another: 30 levels were 24% of the gap off on average, and mostly too high. The tests of the method as it's run here weren't blind: the calculation, and our rules for which values count, were refined after results on those cases had been seen, though nothing was fitted to them."}, "values": {"host_band_gap_eV": 0.54, "stable_charges": [0, -1, -2], "further_charges_may_be_stable": true, "transition_levels": [{"charges": "0/-1", "above_valence_band_eV": null, "below_conduction_band_eV": null}, {"charges": "-1/-2", "above_valence_band_eV": 0.49, "below_conduction_band_eV": 0.05}]}}, "DD-RSH-CAM": {"method": {"name": "DD-RSH-CAM supercell at one k-point, with the atoms relaxed from where r²SCAN left them after a search in PBEsol, and corrected for its size, with r²SCAN's changes of energy in a larger supercell of 162 atoms at four k-points", "program": "Our DFT code, after the semilocal runs in VASP 6.6.1, with our own scripts for the search, the relaxations and the size correction", "known_error": "As it's run here, against 9 measured levels of interstitials (all in Si or Ge), this method was 0.23 eV off on average, or 20% of the gap (54% at worst), and mostly too high, where guessing mid-gap is 26% off. Any that it didn't find in the gap (2) count as at its edge. That missed our pass mark, since it lacked over a fifth of the levels. It gave no value for 1 more. For impurities of all sorts it missed our pass mark in Ge, since it lacked over a fifth of the levels and it often mistook the change from one guest to another: 30 levels were 23% of the gap off on average, and mostly too high. The tests of the method as it's run here weren't blind: the calculation, and our rules for which values count, were refined after results on those cases had been seen, though nothing was fitted to them."}, "values": {"host_band_gap_eV": 0.36, "stable_charges": [1, -1], "further_charges_may_be_stable": true, "transition_levels": [{"charges": "+1/-1", "above_valence_band_eV": 0.04, "below_conduction_band_eV": 0.32}]}}}, "agreement": "The functionals r²SCAN, HSE06 and DD-RSH-CAM agree that this defect can turn negative (an acceptor level), but not on whether it can also turn positive (a donor level): in r²SCAN and HSE06 it is stable at a charge of 0, −1 and −2; in DD-RSH-CAM at +1 and −1. A level counts here however deep it is, and needn't dope the crystal. Further charges may be stable in each. The one level that can be compared is (−1/−2): r²SCAN and HSE06 put it 67% and 91% of the way up their gaps, and differ by 24% of the gap. Levels that aren't settled in r²SCAN and HSE06 are left out of this comparison, and may differ more. These results aren't independent: the hybrids start from r²SCAN's structures and spins, or from each other's, and try no other charge, and r²SCAN takes HSE06's band edges.", "formation_energy_from_the_elements_in_mid_gap": {"about": "The guest comes from its element at 0 K, and any atom that it replaces returns to its own, so no compound limits their chemical potentials. The Fermi level is in the middle of HSE06's gap, and each method has its own lowest charge there. The elements have r²SCAN's structures and magnetic orders in each method, but for weak moments and moves worth under 0.05 eV, and any change that r²SCAN found in a larger supercell is added in each. Unless it's noted otherwise, the r²SCAN and rev-vdW-DF2 values are VASP's, shifted by our DFT code's difference from it on single points in r²SCAN. The HSE06 value comes from the same code and supercells as its levels, with no dispersion forces. The rev-vdW-DF2 value comes from single points in VASP on r²SCAN's structures and spins, at each charge within 0.5 eV of the lowest in r²SCAN. HSE06's and rev-vdW-DF2's formation energies haven't been checked against measurements. The charge in mid-gap is −1 in r²SCAN, −2 in rev-vdW-DF2.", "r²SCAN": {"program": "VASP, shifted towards our DFT code", "charge": -1, "energy_eV": 4.54}, "HSE06": {"no_value": "It isn't settled in this method."}, "rev-vdW-DF2": {"program": "VASP, shifted towards our DFT code", "charge": -2, "energy_eV": 4.04}, "agreement": {"on_the_sign": "they agree", "spread_eV": 0.5, "spread_as_percent_of_the_mean_size": 12}}, "explaining_quantities": {"about": "These are for the first supercell, and the charges that came out stable, except those whose energy is only an estimate. Each functional relaxes from the last one's structure, and stops once it's predicted to gain under 8 meV more (16 in r²SCAN, after its first step), so distances may be a few hundredths of an Å off its own minimum, or still the last one's. One k-point can split bonds that should be equal, by as much as 6% for a soft centre in a narrow gap, and so a splitting of that size doesn't show a real distortion. A guest's move off its site may be false too. Orbitals are Kohn–Sham ones at the supercell's one k-point, which misses the band edges, and count from that functional's own valence-band top with no correction for the cell's charge, so they aren't transition levels. The nearest atoms needn't all be bonded.", "host_band_edges_on_r²SCAN's_structure_with_the_mean_potentials_aligned": {"r²SCAN": {"valence_band_top_eV": 0.0, "conduction_band_bottom_eV": 0.16}, "HSE06": {"valence_band_top_eV": -0.21, "conduction_band_bottom_eV": 0.32}}, "host_static_permittivity_in_r²SCAN_principal_values": [47.0, 55.0, 55.0], "r²SCAN": {"moments_and_shares": "within VASP's atomic spheres", "by_charge": {"-1": {"nearest_atoms_Å": {"Si": [2.07, 2.07, 2.08, 2.09]}, "largest_move_of_a_host_atom_Å": 0.42, "the_cell's_moment_μB": 2, "moment_on_the_guest_μB": 1.54, "highest_filled_orbital": {"eV": -0.29, "percent_on_the_guest": 3}, "lowest_empty_orbital": {"eV": 0.18, "percent_on_the_guest": 33}}, "-2": {"nearest_atoms_Å": {"Si": [2.05, 2.05, 2.06, 2.07]}, "largest_move_of_a_host_atom_Å": 0.4, "the_cell's_moment_μB": 1, "moment_on_the_guest_μB": 0.94, "highest_filled_orbital": {"eV": -0.12, "percent_on_the_guest": 40}, "lowest_empty_orbital": {"eV": 0.4, "percent_on_the_guest": 32}}}}, "HSE06": {"moments_and_shares": "Hirshfeld's and Voronoi's, in our DFT code", "by_charge": {"-1": {"nearest_atoms_Å": {"Si": [2.07, 2.07, 2.08, 2.08]}, "largest_move_of_a_host_atom_Å": 0.41, "the_cell's_moment_μB": 2, "moment_on_the_guest_μB": 1.68, "highest_filled_orbital": {"eV": -0.33, "percent_on_the_guest": 2}, "lowest_empty_orbital": {"eV": 0.68, "percent_on_the_guest": 15}}, "-2": {"nearest_atoms_Å": {"Si": [2.04, 2.04, 2.05, 2.05]}, "largest_move_of_a_host_atom_Å": 0.39, "the_cell's_moment_μB": 1, "moment_on_the_guest_μB": 1.07, "highest_filled_orbital": {"eV": -0.17, "percent_on_the_guest": 32}, "lowest_empty_orbital": {"eV": 0.91, "percent_on_the_guest": 9}}}}, "DD-RSH-CAM": {"moments_and_shares": "Hirshfeld's and Voronoi's, in our DFT code", "by_charge": {"+1": {"nearest_atoms_Å": {"Si": [2.13, 2.13, 2.13, 2.14], "Mo": [2.6, 2.6, 2.63, 2.64]}, "largest_move_of_a_host_atom_Å": 0.43, "the_cell's_moment_μB": 4, "moment_on_the_guest_μB": 2.95, "highest_filled_orbital": {"eV": -0.38, "percent_on_the_guest": 1}, "lowest_empty_orbital": {"eV": 0.27, "percent_on_the_guest": 13}}, "-1": {"nearest_atoms_Å": {"Si": [2.08, 2.08, 2.09, 2.1]}, "largest_move_of_a_host_atom_Å": 0.43, "the_cell's_moment_μB": 2, "moment_on_the_guest_μB": 2.19, "highest_filled_orbital": {"eV": -0.3, "percent_on_the_guest": 9}, "lowest_empty_orbital": {"eV": 0.55, "percent_on_the_guest": 8}}}}}, "structure": {"host": {"relaxed_in": "r²SCAN", "relaxed_by": "our DFT code", "cell": {"a": 4.584, "c": 6.577}, "sites": [["Mo", "3c", 0.5, 0, 0], ["Si", "6i", 0.1639, 0.3278, 0]], "starting_structure": "a calculated one from the Materials Project"}, "defect_in_r²SCAN": {"supercell_vectors_Å": [[0.0, -7.94, -6.577], [0.0, -7.94, 6.577], [-9.168, 0.0, -6.577]], "the_16_nearest_atoms_from_the_guest_by_charge_Å": {"-1": [["Si", -1.48, 0.67, 1.28], ["Si", 1.47, -0.69, 1.28], ["Si", 0.13, 1.55, -1.39], ["Si", -0.13, -1.56, -1.38], ["Mo", 1.21, 2.02, 1.1], ["Mo", -1.22, -2.03, 1.1], ["Mo", 2.35, 0.03, -1.21], ["Mo", -2.35, -0.04, -1.21], ["Si", 1.11, 0.67, 3.27], ["Si", -1.12, -0.68, 3.28], ["Si", -1.14, 3.28, 1.03], ["Si", 1.14, -3.29, 1.03], ["Si", 1.14, 0.62, -3.39], ["Si", -1.15, -0.64, -3.39], ["Si", -2.3, 2.63, -1.15], ["Si", 2.29, -2.65, -1.15]], "-2": [["Si", -1.45, 0.65, 1.29], ["Si", 1.45, -0.67, 1.29], ["Si", 0.15, 1.53, -1.37], ["Si", -0.14, -1.54, -1.37], ["Mo", 1.23, 2.02, 1.11], ["Mo", -1.23, -2.02, 1.11], ["Mo", -2.36, -0.06, -1.19], ["Mo", 2.37, 0.05, -1.19], ["Si", 1.11, 0.68, 3.29], ["Si", -1.11, -0.69, 3.29], ["Si", -1.13, 3.27, 1.05], ["Si", 1.15, 0.62, -3.37], ["Si", -1.15, -0.64, -3.37], ["Si", 1.13, -3.28, 1.04], ["Si", -2.29, 2.62, -1.13], ["Si", 2.29, -2.63, -1.13]]}}}, "notes": {"on all the methods": ["Charges from +3 to −3 were calculated, in a supercell of 72 atoms whose images lie 10.3 Å apart. There, at one mean-value k-point, away from Γ, VASP relaxed 150 defect structures with PBEsol, and then, with r²SCAN, the best at each charge that the defect held. A relaxation stops, often at its first step in the second functional, once it is predicted to gain under 4 meV more in the first or 8 meV in the second (16 after its first step), and that gain is counted. One that runs out of steps may have up to 50 meV left. The size correction (after Kumagai and Oba) uses a static permittivity of 47 to 55 by axis. That permittivity may not be converged. Of the structures in PBEsol, 96 began from random places, at charges of +1, 0, −1, −2 and −3, and eleven of these came to no usable end. An earlier best structure at each such charge was also relaxed further in PBEsol, towards a tolerance of 0.2 meV. Where PBEsol left other forms near the best there, the lowest few were relaxed in r²SCAN too. Last, one in PBEsol began from the best structure of a nearby charge. That stage, with its finds carried to nearby charges, lowered the first supercell's own state by 0.29 eV at +1.", "Only its likeliest places and some random ones were calculated, so a lower one may have been missed.", "A guest that takes a host atom's site, and leaves that atom between the others, can count as this defect too, but the search often misses such forms. The values aren't compared with those of the two as separate defects, which may cost less.", "Only the nearest neighbours are listed, so longer bonds may be left out.", "Every value leaves out spin–orbit coupling, which in r²SCAN hardly changes the host's gap.", "The host was relaxed with its symmetry kept. On a coarser k-mesh that both codes took, VASP's gap with the supercell's PAW files differs from our DFT code's in HSE06 by +0.002 eV (+0.4%), and in DD-RSH-CAM by −0.005 eV (−1.4%).", "DD-RSH-CAM's share of exact exchange comes from the electronic permittivity in r²SCAN, and wasn't made self-consistent. Fitted to the screening in the random-phase approximation on r²SCAN's bands, its inverse range is 1.50 Å⁻¹.", "The search can still miss a lower structure. In 91 settled defects of a random sample, twelve further random starting structures at each charge that they held lowered the least energy at some Fermi level by over 0.1 eV in 11, in r²SCAN's first supercell. The median of those falls was 0.4 eV (17% of the gap), and the largest 1.9 eV. Counting unstable charges too, 27 of 424 states fell by over 0.1 eV. This record's search had one more round than was tested there, and how often that still misses a structure wasn't measured.", "At a charge of +1, the search's last stage replaced its earlier state, for a gain of under 0.5 eV. That earlier state could still be the lower in a larger supercell or a hybrid.", "To scale any error here, 0.1 eV is 19% of this crystal's gap in HSE06. The tests and other runs of ours that the methods' notes cite mostly used earlier builds of the programs."], "on r²SCAN": ["Aligned by the mean electrostatic potential, HSE06's valence-band top lies 0.21 eV below r²SCAN's, and its conduction-band bottom 0.16 eV above r²SCAN's, whose gap is 0.16 eV with the supercell's settings. Unless it is said below, a deep level stays put while those edges move, so its depth changes by that edge's shift.", "With r²SCAN, VASP also relaxed the states that are stable or nearly so in a larger supercell, of 162 atoms whose images lie 13.2 Å apart, and corrected them likewise. That changed their energies by −0.05 eV at −1, −0.04 eV at −2 and −0.03 eV at −3. In that cell they and the perfect crystal were last relaxed with four k-points in place of one, which by itself changed their energies by up to 0.03 eV. The results include those changes, while the structures and the relaxation that follows a capture are the first cell's. Any other charge takes the change of the nearest one that was repeated. Counting from the valence-band top, the first cell alone gave (0/−1) not settled; (−1/−2) at 0.35 eV.", "The level (0/−1) isn't given: a further hole may well be held like the one before it, but this method can't show how deeply. It isn't known whether the defect can turn positive.", "At a charge of −1, with two unpaired electrons and 77% of the atoms' spin on one Mn, it has 4 Si at 2.08 Å. At a charge of −2, with one unpaired electron and 75% of the atoms' spin on one Mn, it has 4 Si at 2.06 Å.", "From its element at 0 K, whatever else that would form, it costs 0.47 eV less.", "At a charge of −2 the defect can capture a hole from the valence-band top, which frees 0.36 eV. The atoms then move, by 0.7 amu^½ Å in mass-weighted distance, and give 0.09 eV to phonons, so the emission peaks at 0.27 eV. Of that relaxation, 0.04 eV is the correction for the cell's size, mostly for the ions' polarisation beyond it. The motion and its forces are only those within the cell. They relax too little within the cell for the phonons' energy to be told from noise, but by a classical estimate the band is 0.16 eV wide at half its height at 300 K. As it came, that energy is 54 meV, for a Huang–Rhys factor of 1.6, which is only for information. The two states' parabolas cross 0.21 eV up, which is the classical barrier to capture without light. Any error in HSE06's gap passes into these energies. This isn't the light of a transition within Mn's own d or f shells, which wasn't calculated. With so little relaxation the barrier can't be told from noise either. In our tests of an earlier version of this method in GaN, emission peaks were 0.15 to 0.9 eV too low, or 4 to 26% of its gap.", "Where Mn has a partly filled d or f shell, its levels are less sure, since r²SCAN misplaces such a shell. That near the conduction-band bottom, and at so high a charge, (−1/−2) may not lie in the gap at all, given the error of the correction for the cell's size.", "These further numbers aren't settled. By r²SCAN's own states, at +3, +2, +1, 0, −1, −2 and −3, (0/−1) lies 0.60 eV inside the valence band. A carrier in a wide orbital is counted from its band edge there, and moves with it from r²SCAN to HSE06. The energy of so spread a hole depends on the cell. At its one k-point, the perfect crystal's highest filled level lies 0.34 eV below the valence-band top.", "These numbers aren't settled, and are only for information. With the Fermi level at the valence-band top, the formation energy came out at 5.27 eV or less at a charge of 0. A bound isn't a run's energy, but that of the next charge with a weakly bound carrier added.", "With the Fermi level at the valence-band top, the formation energy is 6.98 eV at a charge of +3 and 5.66 eV at +1. By these runs those charges are never stable, and in a larger cell the defect may not keep them.", "The chemical potentials rest on energies at 0 K in r²SCAN, by our DFT code, of the elements, the host and any competing phases, each relaxed within its symmetry and searched for lower magnetic states in small cells. Those phases were picked from lists of known and predicted crystals by earlier calculations and learned potentials' estimates, so one may have been missed. Unmeasured cells that seem to be only the host with a little of the guest weren't counted."], "on HSE06": ["Our DFT code then relaxed the perfect cell and ten of the defect's structures in HSE06, on the same lattice. The perfect cell's atoms hardly moved. The valence-band top and the gap of 0.54 eV are HSE06's by our DFT code for the crystal's own cell, whose atoms were relaxed likewise, but on a k-mesh and with its symmetry kept. That hardly changed the gap.", "At each structure's end our DFT code searched for a lower electronic state, with the net spin free. The atoms were held in that search, so it can miss a state that is lower only once they have moved. At a charge of +3 it found a state 0.51 eV lower, with a net moment of 2.0 μB, which isn't counted, since a carrier is in a band or a wide orbital there, which gains too much by exchange with itself in so small a cell.", "At a charge of 0 the defect was also relaxed from the structure and spin that it has in DD-RSH-CAM, which gave the state that counts, whose gain on relaxing is from there.", "With r²SCAN, VASP also relaxed the states that are stable or nearly so in a larger supercell, of 162 atoms whose images lie 13.2 Å apart, and corrected them likewise. That changed their energies by −0.05 eV at −1, −0.04 eV at −2 and −0.03 eV at −3. In that cell they and the perfect crystal were last relaxed with four k-points in place of one, which by itself changed their energies by up to 0.03 eV. HSE06 wasn't run in that cell, and its energies at those charges are given the same changes. Any other charge takes the change of the nearest one that was repeated.", "As the Fermi level rises through the gap, the defect's charge goes from 0 to −1, then −2. (0/−1) isn't settled: at a charge of 0, a further hole may well be held like the one before it, but this method can't show by how much. (−1/−2) lies 0.49 eV above the valence-band top and 0.05 eV below the conduction-band bottom. It isn't known whether the defect can turn positive.", "Counting from the valence-band top, the study from r²SCAN's energies, in the same gap, has (0/−1) not settled; (−1/−2) at 0.36 eV.", "At a charge of −1, with two unpaired electrons and 83% of the atoms' spin on one Mn, it has 4 Si at 2.07 Å. At a charge of −2, with one unpaired electron and 82% of the atoms' spin on one Mn, it has 4 Si at 2.05 Å.", "The defect's own relaxation in HSE06 gained 0.03 eV at +3, 0.02 eV at +1, 0.02 eV at 0, 0.01 eV at −1, 0.02 eV at −2 and 0.04 eV at −3.", "Where Mn has a partly filled d or f shell, its levels are less sure, since its starting structures and spins come from semilocal functionals, and a hybrid too can misplace such a shell. That near the conduction-band bottom, and at so high a charge, (−1/−2) may not lie in the gap at all, given the error of the correction for the cell's size.", "These further numbers aren't settled. By HSE06's own states, at +3, +1, 0, −1, −2 and −3, (0/−1) lies 0.11 eV inside the valence band."], "on DD-RSH-CAM": ["Our DFT code then relaxed the perfect cell and nine of the defect's structures in DD-RSH-CAM, on the same lattice. The perfect cell's atoms hardly moved. The valence-band top and the gap of 0.36 eV are DD-RSH-CAM's by our DFT code for the crystal's own cell, whose atoms were relaxed likewise, but on a k-mesh and with its symmetry kept. That hardly changed the gap. DD-RSH-CAM's share of exact exchange falls from 100% at short range to 4% at long range, which is the inverse of the crystal's electronic permittivity, and is half way between at 0.3 Å. Where a band edge is made of d levels whose shell isn't full, DD-RSH-CAM's gap can be far too wide: by 1 to 3 eV in the monoxides from MnO to NiO (Liu et al., 2020, J. Phys.: Condens. Matter 32, 015502). In our tests it is 0.7 eV too wide in TiO₂, whose shell is empty, and in LiCoO₂, whose cobalt has no moment, it is 6.5 eV where HSE06 gives 4.2.", "At each structure's end our DFT code searched for a lower electronic state, with the net spin free. The atoms were held in that search, so it can miss a state that is lower only once they have moved. At a charge of +3 it found a state 1.20 eV lower, with a net moment of 2.0 μB, which isn't counted, since a carrier is in a band or a wide orbital there, which gains too much by exchange with itself in so small a cell. At a charge of 0 the state that counts is that search's, with three unpaired electrons, and lies 0.24 eV below the state with one unpaired electron from which the search began, which is part of its gain on relaxing.", "With r²SCAN, VASP also relaxed the states that are stable or nearly so in a larger supercell, of 162 atoms whose images lie 13.2 Å apart, and corrected them likewise. That changed their energies by −0.05 eV at −1, −0.04 eV at −2 and −0.03 eV at −3. In that cell they and the perfect crystal were last relaxed with four k-points in place of one, which by itself changed their energies by up to 0.03 eV. DD-RSH-CAM wasn't run in that cell, and its energies at those charges are given the same changes. Any other charge takes the change of the nearest one that was repeated.", "As the Fermi level rises through the gap, the defect's charge goes from +1 to −1. (+1/−1) lies 0.04 eV above the valence-band top and 0.32 eV below the conduction-band bottom. It takes more than one electron at once, but there the charge 0 lies 0.02 eV higher, so near that a negative U isn't shown.", "Counting from the valence-band top, the study from r²SCAN's energies, in HSE06's gap of 0.5 eV, has (0/−1) not settled; (−1/−2) at 0.36 eV. That puts (−1/−2) 0.18 eV below HSE06's conduction-band bottom.", "At a charge of +1, with four unpaired electrons and 74% of the atoms' spin on one Mn, it has 4 Si at 2.13 Å and 1 Mo at 2.60 Å. At a charge of −1, with two unpaired electrons and 89% of the atoms' spin on one Mn, it has 4 Si at 2.09 Å.", "The defect's own relaxation in DD-RSH-CAM gained 0.02 eV at +3, 0.05 eV at +1, 0.58 eV at 0, 0.02 eV at −1, 0.03 eV at −2 and 0.05 eV at −3.", "Where Mn has a partly filled d or f shell, its levels are less sure, since its starting structures and spins come from semilocal functionals, and a hybrid too can misplace such a shell.", "The level (+1/−1) lies so near the valence-band top that the charge +1 may not be stable."]}, "run_times": ["HSE06 single point, with a search for lower states, in our DFT code (72 atoms): 460 s on 8 vCPUs (Intel Xeon).", "HSE06 relaxation, with a search for lower states, in our DFT code, 11 runs (72 to 73 atoms): 354 to 1,743 s each on 8 vCPUs (AMD EPYC, Intel Xeon).", "HSE06 band edges of the host in our DFT code, 2 runs (9 atoms): 13 to 14 s each on 16 vCPUs (Intel Xeon).", "HSE06 relaxation of the host's own cell in our DFT code (9 atoms): 14 s on 8 vCPUs (AMD EPYC).", "DD-RSH-CAM single point, with a search for lower states, in our DFT code (72 atoms): 404 s on 8 vCPUs (Intel Xeon).", "DD-RSH-CAM relaxation, with a search for lower states, in our DFT code, 10 runs (72 to 73 atoms): 333 to 3,645 s each on 8 vCPUs (AMD EPYC, Intel Xeon).", "DD-RSH-CAM band edges of the host in our DFT code, 2 runs (9 atoms): 20 s each on 16 vCPUs (Intel Xeon).", "DD-RSH-CAM relaxation of the host's own cell in our DFT code (9 atoms): 30 s on 8 vCPUs (Intel Xeon).", "HSE06 single point of a reference in our DFT code (29 atoms): 716 s on 8 vCPUs (AMD EPYC).", "r²SCAN single point, with a search for lower states, in our DFT code, 3 runs (72 to 73 atoms): 58 to 164 s each on 8 vCPUs (AMD EPYC, Intel Xeon).", "r²SCAN single point of a reference in our DFT code (29 atoms): 75 s on 8 vCPUs (AMD EPYC)."]}